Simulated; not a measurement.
{"material": "amorphous Al₅₂Hf₄₈ oxide", "family": "optical oxide films and glasses", "design": {"base": "Al", "second": "Hf", "second_percent": 48, "third": null, "third_percent": 0, "fourth": null, "fourth_percent": 0}, "nominal_atomic_percent": {"Al": 18.98, "Hf": 17.52, "O": 63.5}, "method": "One cell of this glass, which learned potentials quenched from the melt and DFT then relaxed. One cell's values scatter about the glass's. Springs kept the hot anions from pairing. So fast a quench leaves more disorder than a real glass has, and the composition may really crystallise or unmix. VASP then calculated the cells in r²SCAN+rVV10 at one k-point, without spin. A cell counts as relaxed if no force is over 0.15 eV/Å. A learned potential proposes how the ions follow a strain or a field, and directions in which it slides are pinned. That can leave one cell's modulus a fifth too high. The moduli are Voigt's averages, an upper bound. Neighbours are counted within 1.32 times the cation's usual distance to its three nearest anions, and their means are over the cations. The mean bond length averages each kind of bond's median. The formation energy is from the elements' crystals and molecules, whose runs had their own cutoff and k-meshes, with no correction. The electrons' responses are plain r²SCAN's. The spectrum is of independent electrons on a finer mesh, with the empty bands raised by HSE06's shift. Tauc's line is fitted where α is 30,000 to 200,000 per cm, and no gap is given where it ends well below the cells' lowest transitions. The index is at 633 nm, from ε∞ in a finite field, with that spectrum's dispersion.", "check_against_measurements": {"summary": "Against measurements on dense films and bulk glasses of oxides and oxynitrides, this method's mean error, and its root-mean-square error in a change, were: density 1% low and 5% (45 cases); Young's modulus 18% low and 21% (29 cases); index 1% high and 3% (34 cases); dielectric constant κ 3% low and 37% (76 cases); Tauc gap 13% low and 23% (31 cases, and 1 with no value). Over amorphous materials of all sorts, they were 1% high and 2% for 50 bond lengths, and 1% high and 13% for 53 coordination numbers. No formation energy or thermal conductivity was compared.", "properties": {"density": {"bar": "met", "least_change_taken_as_resolved": "12%"}, "Young's modulus": {"bar": "missed, with an error in a change of 21% (23% among films), against a bar of 11% and 64% for predicting no change", "least_change_taken_as_resolved": "26%"}, "refractive index": {"bar": "missed, with an error in a change of 4.1% among films, against a bar of 3.5% and 19% for predicting no change", "least_change_taken_as_resolved": "7%"}, "dielectric constant κ": {"bar": "missed, with an error in a change of 37% (45% among films), against a bar of 15% and 90% for predicting no change", "least_change_taken_as_resolved": "57%"}, "Tauc gap": {"bar": "missed, with an error in a change of 23%, against a bar of 9% and 39% for predicting no change", "least_change_taken_as_resolved": "26%"}, "mean bond length": {"bar": "missed, with an error in a change of 2.7% among films, against a bar of 2% and 22% for predicting no change", "least_change_taken_as_resolved": "4%"}, "mean coordination number": {"bar": "missed, with an error in a change of 13% (15% among films), against a bar of 10% and 69% for predicting no change", "least_change_taken_as_resolved": "17%"}}}, "atoms_in_the_cell": {"Al": 20, "Hf": 18, "O": 66}, "density_g_per_cm3": 6.431, "youngs_modulus_gpa": 131.338, "mean_coordination": 5.263, "mean_bond_length_angstrom": 1.967, "formation_energy_ev_per_atom": -3.471, "static_dielectric_constant": 11.585, "refractive_index": 1.877, "tauc_gap_ev": 5.865, "bulk_modulus_gpa": 110.752, "shear_modulus_gpa": 50.423, "electronic_dielectric_constant": 3.442, "hse06_gap_between_levels_at_gamma_ev": 5.433, "failures": [], "structure_from_the_learned_potential": {"cubic_cell_side_angstrom": 10.762, "positions_angstrom": {"Al": [[7.416, 5.581, 3.749], [1.339, 2.892, 1.6], [6.085, 1.825, 9.431], [9.998, 6.797, 4.409], [6.385, 0.179, 2.477], [9.616, 8.417, 9.07], [2.524, 4.135, 8.293], [2.56, 6.175, 10.541], [1.867, 7.462, 5.757], [6.591, 3.007, 4.239], [8.359, 8.434, 1.017], [4.569, 2.613, 6.866], [1.788, 9.204, 9.682], [9.355, 3.096, 6.53], [10.654, 5.756, 0.796], [7.919, 4.089, 0.531], [8.562, 0.399, 8.148], [6.574, 7.877, 9.937], [1.298, 4.628, 5.753], [10.035, 9.033, 6.213]], "Hf": [[3.466, 9.366, 3.391], [10.203, 5.051, 8.684], [4.231, 7.357, 8.223], [0.79, 0.601, 4.231], [3.534, 0.68, 0.733], [5.695, 4.89, 9.471], [4.489, 5.269, 5.503], [0.431, 8.702, 1.637], [6.828, 8.425, 4.693], [0.535, 1.635, 9.214], [8.267, 0.667, 4.765], [2.44, 10.667, 6.778], [9.892, 3.378, 3.403], [5.65, 10.001, 7.281], [5.433, 6.633, 1.651], [7.602, 6.4, 7.115], [9.119, 1.03, 1.007], [2.703, 6.152, 2.868]], "O": [[7.199, 6.32, 9.082], [7.153, 10.22, 5.918], [6.688, 4.213, 3.054], [9.342, 4.865, 10.548], [5.059, 6.814, 10.179], [2.292, 9.914, 0.41], [2.166, 2.66, 9.097], [1.143, 4.921, 7.52], [8.786, 3.048, 1.655], [8.905, 7.691, 5.571], [5.001, 9.031, 4.593], [9.578, 6.926, 8.131], [8.182, 8.676, 9.978], [3.729, 9.11, 7.241], [3.88, 7.898, 2.052], [6.5, 1.359, 3.783], [9.394, 9.616, 7.753], [4.301, 0.88, 6.909], [0.35, 1.905, 0.463], [10.617, 7.973, 3.359], [9.588, 1.239, 3.197], [0.479, 4.462, 1.978], [6.591, 8.203, 0.939], [10.681, 3.578, 5.374], [6.828, 0.569, 8.405], [3.568, 5.493, 1.154], [0.203, 8.67, 10.117], [7.036, 7.128, 3.058], [2.703, 10.681, 4.783], [2.456, 7.761, 4.146], [6.678, 5.929, 5.312], [8.67, 4.657, 7.14], [6.378, 8.063, 6.764], [4.789, 0.945, 10.126], [3.244, 6.624, 6.508], [8.825, 1.397, 6.717], [7.204, 0.713, 1.04], [7.476, 9.848, 3.379], [2.568, 4.862, 4.494], [6.565, 5.219, 0.65], [2.629, 7.673, 9.424], [0.988, 2.38, 3.268], [1.436, 6.897, 1.271], [9.587, 7.172, 1.119], [5.276, 3.06, 8.396], [0.581, 6.278, 5.409], [0.954, 5.438, 10.091], [1.449, 10.108, 2.758], [9.172, 5.38, 3.761], [3.532, 5.225, 9.224], [9.345, 0.821, 9.682], [3.243, 3.772, 6.699], [1.567, 10.656, 8.678], [9.945, 10.261, 4.979], [7.023, 3.177, 10.076], [5.452, 5.668, 7.494], [5.528, 8.893, 8.956], [4.631, 5.961, 3.586], [8.303, 2.883, 4.85], [1.04, 8.842, 6.461], [2.946, 2.426, 1.293], [4.647, 10.688, 2.229], [0.998, 1.121, 6.209], [5.415, 3.356, 5.49], [9.466, 9.811, 1.392], [10.227, 3.015, 8.213]]}}, "structure_relaxed_by_dft": {"cubic_cell_side_angstrom": 10.748, "positions_angstrom": {"Al": [[7.408, 5.569, 3.743], [1.361, 2.902, 1.6], [6.081, 1.819, 9.417], [9.993, 6.785, 4.396], [6.373, 0.161, 2.452], [9.591, 8.404, 9.061], [2.519, 4.137, 8.291], [2.563, 6.177, 10.53], [1.865, 7.446, 5.757], [6.565, 2.999, 4.207], [8.343, 8.433, 1.041], [4.562, 2.612, 6.851], [1.781, 9.183, 9.668], [9.33, 3.089, 6.519], [10.642, 5.759, 0.788], [7.906, 4.086, 0.535], [8.549, 0.395, 8.133], [6.557, 7.876, 9.941], [1.3, 4.608, 5.751], [10.023, 9.024, 6.201]], "Hf": [[3.46, 9.354, 3.388], [10.184, 5.037, 8.67], [4.238, 7.341, 8.212], [0.793, 0.605, 4.236], [3.52, 0.677, 0.722], [5.683, 4.879, 9.465], [4.487, 5.261, 5.494], [0.446, 8.704, 1.623], [6.818, 8.401, 4.69], [0.534, 1.627, 9.2], [8.253, 0.664, 4.749], [2.447, 10.65, 6.778], [9.888, 3.378, 3.399], [5.64, 9.984, 7.264], [5.414, 6.619, 1.658], [7.592, 6.394, 7.114], [9.119, 1.036, 1.008], [2.681, 6.144, 2.869]], "O": [[7.175, 6.326, 9.079], [7.149, 10.193, 5.903], [6.658, 4.22, 3.036], [9.332, 4.86, 10.54], [5.046, 6.81, 10.177], [2.274, 9.886, 0.421], [2.16, 2.659, 9.091], [1.14, 4.921, 7.516], [8.778, 3.052, 1.661], [8.897, 7.686, 5.554], [4.993, 9.027, 4.599], [9.55, 6.916, 8.118], [8.168, 8.666, 9.984], [3.724, 9.092, 7.225], [3.857, 7.884, 2.046], [6.496, 1.349, 3.751], [9.369, 9.598, 7.74], [4.298, 0.881, 6.899], [0.361, 1.912, 0.467], [10.639, 7.952, 3.352], [9.588, 1.241, 3.195], [0.496, 4.477, 1.984], [6.571, 8.204, 0.955], [10.662, 3.563, 5.372], [6.819, 0.565, 8.386], [3.561, 5.481, 1.154], [0.196, 8.653, 10.102], [7.033, 7.112, 3.05], [2.692, 10.652, 4.789], [2.461, 7.751, 4.152], [6.669, 5.934, 5.299], [8.643, 4.643, 7.132], [6.377, 8.05, 6.759], [4.769, 0.94, 10.092], [3.247, 6.615, 6.499], [8.805, 1.39, 6.7], [7.203, 0.715, 1.028], [7.469, 9.819, 3.357], [2.562, 4.851, 4.49], [6.553, 5.214, 0.642], [2.627, 7.663, 9.41], [0.995, 2.382, 3.259], [1.441, 6.893, 1.253], [9.577, 7.168, 1.128], [5.275, 3.056, 8.38], [0.582, 6.258, 5.403], [0.957, 5.426, 10.074], [1.454, 10.106, 2.757], [9.162, 5.367, 3.756], [3.533, 5.224, 9.212], [9.336, 0.824, 9.667], [3.233, 3.77, 6.695], [1.566, 10.636, 8.675], [9.935, 10.249, 4.969], [7.019, 3.168, 10.066], [5.451, 5.654, 7.479], [5.522, 8.881, 8.937], [4.613, 5.963, 3.583], [8.275, 2.882, 4.833], [1.037, 8.827, 6.461], [2.971, 2.432, 1.302], [4.635, 10.663, 2.211], [0.997, 1.127, 6.222], [5.4, 3.348, 5.471], [9.468, 9.808, 1.397], [10.206, 3.009, 8.2]]}}, "run_times": ["melt and quench on the learned potential PET-MAD-S 1.6, 6 runs (96 to 104 atoms): 3,528 to 4,464 s each on 4 vCPUs (Intel Xeon).", "r²SCAN+rVV10 relaxation in VASP, 6 runs (96 to 104 atoms): 186 to 567 s each on 16 vCPUs (AMD EPYC, Intel Xeon).", "r²SCAN response to a field in VASP, 4 runs (96 to 104 atoms): 713 to 1,488 s each on 16 vCPUs (AMD EPYC, Intel Xeon).", "r²SCAN+rVV10 force constants in VASP, 4 runs (96 to 104 atoms): 436 to 509 s each on 16 vCPUs (Intel Xeon).", "r²SCAN+rVV10 elastic constants in VASP, 6 runs (96 to 104 atoms): 634 to 1,159 s each on 16 vCPUs (AMD EPYC, Intel Xeon).", "HSE06 levels in VASP, 4 runs (96 to 104 atoms): 112 to 188 s each on 16 vCPUs (AMD EPYC, Intel Xeon).", "r²SCAN optical spectrum in VASP, 4 runs (96 to 104 atoms): 431 to 825 s each on 16 vCPUs (AMD EPYC, Intel Xeon)."]}